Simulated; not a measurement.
{"formula": "C13H8N4O", "space_group": "P-1", "property": "band gap", "method": {"name": "HSE06, without phonons or spin–orbit coupling, but for the values that name the coupling", "program": "dft", "known_error": "In our tests on crystals of molecules or rare-gas atoms, HSE06's gap was 2 to 4.6 eV narrower than our G₀W₀'s and 3.8 narrower than one measured band gap, though 0.3 above one edge of absorption."}, "notes": ["Coordinates of k are in the reciprocal axes of the conventional cell."], "structure": {"cell": {"a": 5.536, "b": 7.994, "c": 12.122, "alpha": 104.04, "beta": 90, "gamma": 96.26}, "sites": [["C", "2i", 0.0202, 0.3338, 0.0954], ["C", "2i", 0.0806, 0.8693, 0.2174], ["C", "2i", 0.1551, 0.193, 0.2435], ["C", "2i", 0.1862, 0.0058, 0.1654], ["C", "2i", 0.1961, 0.3283, 0.1765], ["C", "2i", 0.279, 0.1697, 0.4408], ["C", "2i", 0.2851, 0.6264, 0.5687], ["C", "2i", 0.3236, 0.2366, 0.3456], ["C", "2i", 0.3301, 0.6981, 0.4764], ["C", "2i", 0.4097, 0.439, 0.1887], ["C", "2i", 0.439, 0.9858, 0.1381], ["C", "2i", 0.4493, 0.2031, 0.5297], ["C", "2i", 0.4606, 0.657, 0.6549], ["H", "2i", 0.0341, 0.819, 0.7308], ["H", "2i", 0.0832, 0.9903, 0.0859], ["H", "2i", 0.1085, 0.0903, 0.4442], ["H", "2i", 0.1204, 0.543, 0.5749], ["H", "2i", 0.1953, 0.6748, 0.4078], ["H", "2i", 0.3507, 0.5887, 0.0772], ["H", "2i", 0.3671, 0.3691, 0.8498], ["H", "2i", 0.4103, 0.1519, 0.6035], ["O", "2i", 0.4099, 0.5712, 0.7395], ["N", "2i", 0.0129, 0.232, 0.7384], ["N", "2i", 0.128, 0.6685, 0.9732], ["N", "2i", 0.3592, 0.025, 0.8822], ["N", "2i", 0.4647, 0.5654, 0.1363]], "relaxed_in": "r²SCAN+rVV10", "starting_structure": "a measured one from the Crystallography Open Database"}, "values": {"band_gap_eV": 4.22, "gap_type": "indirect, but nearly direct", "valence_top_at": "zone-boundary point k = (0, 0.5, −0.5)", "conduction_bottom_at": "Γ", "least_direct_gap_eV": 4.25, "least_direct_gap_at": "zone-boundary point k = (0, 0.5, −0.5)", "band_gap_with_spin_orbit_eV": 4.22}, "ground_state": {"method": "r²SCAN+rVV10", "program": "dft", "energy_above_hull_meV_per_atom": 310, "band_gap_eV": 3.37, "magnetic_order": "none"}, "notes_on_the_results": {"notes": ["Spin–orbit coupling doesn't change the gap in r²SCAN on this structure, and so is taken not to change HSE06's.", "The remaining notes are on the crystal's structure and ground state.", "Its volume ends 7% smaller than in the measured structure from which it began. The calculation leaves out thermal and zero-point expansion."]}, "run_times": {"this_property": ["HSE06 single point with band energies (52 atoms, 12 k-points, bands at 4 k-points): 41 s on 16 vCPUs (Intel Xeon).", "r²SCAN single point, 2 runs (52 atoms): 12 s (24 k-points) and 32 s (80 k-points) on 16 vCPUs (Intel Xeon).", "r²SCAN single point with band energies, 3 runs (52 atoms, 24 k-points): from 11 s (bands at 15 k-points) to 23 s (bands at 109 k-points) on 16 vCPUs (Intel Xeon), summing to 50 s.", "r²SCAN+SOC single point with band energies (52 atoms, 24 k-points, with a search for the band edges over many further k-points): 28 s on 16 vCPUs (Intel Xeon).", "Together these used 43 vCPU-minutes.", "Of these, the runs added for a study of the band edges with spin–orbit coupling (methods run: r²SCAN, r²SCAN+SOC) used 33 vCPU-minutes.", "A calculation may also rest on runs that weren't added for it."]}}